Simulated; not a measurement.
{"formula": "MnTiO3", "space_group": "R3c", "property": "quasiparticle band gap", "method": {"name": "G₀W₀ from r²SCAN, without phonons or spin–orbit coupling, but for the values that name the coupling", "program": "VASP 6.6.1", "known_error": "In our tests on 16 magnetic insulators of 3d metals, G₀W₀ from r²SCAN missed the measured gap, mostly an optical one, by 0.35 eV on average and by 1.1 at worst, and was usually too narrow."}, "notes": ["The d orbitals of Mn are filled as in the ground state, but neither r²SCAN nor G₀W₀ has a U.", "Excitations within a partly filled d shell can absorb light far below this gap.", "VASP gives the quasiparticle levels, in the ground state's magnetic order, and our own scripts extrapolate them in k-points and basis and interpolate them between k-points.", "Coordinates of k are in the reciprocal axes of the conventional cell.", "The remaining notes are on the crystal's structure and ground state.", "The measured crystal that matches it was made under high pressure, and may be only metastable at normal pressure.", "A real form can lie above another if it is made at high pressure or temperature. DFT can also misrank two forms, as r²SCAN puts rutile above anatase, and hcp Co above bcc.", "r²SCAN+U can choose the wrong magnetic order, or give one to a crystal that really has none."], "caution": "Some of these results are doubtful; see the notes after them.", "structure": {"cell": {"a": 5.203, "c": 13.777}, "sites": [["Mn", "6a", 0, 0, 0], ["Ti", "6a", 0, 0, 0.2219], ["O", "18b", 0.0568, 0.342, 0.2851]], "relaxed_in": "r²SCAN+U (U = 1.7 eV on Mn and 1.4 eV on Ti)", "starting_structure": "a measured one from the Crystallography Open Database"}, "values": {"band_gap_eV": 3.09, "gap_type": "indirect, but nearly direct", "valence_top_at": "zone-boundary point k = (0.5, 0, 0.5)", "conduction_bottom_at": "near k = (0.25, 0.38, 1)", "least_direct_gap_eV": 3.1, "least_direct_gap_at": "near k = (0.22, 0.06, 0.2)", "numerical_error_eV": 0.07, "band_gap_with_spin_orbit_eV": 3.07, "band_gap_in_r²SCAN_eV": 1.78, "quasiparticle_weight_at_valence_top": 0.69, "quasiparticle_weight_at_conduction_bottom": 0.7}, "ground_state": {"method": "r²SCAN+U", "program": "our DFT code", "energy_above_hull_meV_per_atom": 37, "band_gap_eV": 2.38, "magnetic_order": "antiferromagnetic"}, "notes_on_the_results": {"notes": ["Other k-points, in another valley or along a flat band, lie so near an edge in energy that whether the gap is direct is too close to tell.", "By their charge within the atoms' spheres, at the nearest k-points that were calculated, the states at the top are 63% Mn d and 25% O p, and those at the bottom 69% Ti d. In these runs r²SCAN's own gap is 1.78 eV. The electrons' permittivity ε∞, in the RPA on r²SCAN's orbitals, is 6.0 on the finest mesh, and 6.4 on the one before. The quasiparticles' weights Z are 0.69 at the top and 0.70 at the bottom.", "Convergence: meshes of 8 and 16 k-points, with the screening and the empty bands cut off at 100 eV, put the two edge states 3.30 eV apart. Extrapolating the mesh changes that by +0.01 eV, and extrapolating the basis by −0.22 eV. These steps are numerical, and only their sum is G₀W₀'s gap. The basis's effect was found on a coarse mesh, with cutoffs of up to 400 eV, and carried to these states by a fit on their orbitals. The gap's numerical error is about ±0.07 eV, mostly from the basis.", "With spin–orbit coupling and the spins along c, the gap is 3.07 eV. The shifts are those of like states in self-consistent r²SCAN+U, at the edges' k-points and others near them in energy. That run has a U of 4 eV, starts from the collinear filling of the d orbitals, and tries no other.", "The remaining notes are on the crystal's structure and ground state.", "The crystal lies 37 meV per atom above another structure of this formula, a measured one (COD 9007384) in space group R-3."]}, "run_times": {"this_property": ["VASP, G₀W₀@r²SCAN quasiparticle energies with ground states in r²SCAN+U and r²SCAN, 4 runs (10 atoms, spin-polarised): from 2.1 min (4 k-points, 288 bands, 100 eV screening cutoff) to 7.8 min (4 k-points, 1,072 bands, 260 eV screening cutoff) on 16 vCPUs, summing to 17 min.", "VASP, G₀W₀@r²SCAN quasiparticle energies with ground states in r²SCAN+U and r²SCAN (10 atoms, 4 k-points, 2,016 bands, 400 eV screening cutoff, spin-polarised): 29 min on 32 vCPUs (AMD EPYC).", "VASP, r²SCAN+U band energies with and without spin–orbit coupling, including ground states in r²SCAN+U and r²SCAN (10 atoms, 4 k-points, spin-polarised): 6.1 min on 16 vCPUs (AMD EPYC).", "Together these used 22 vCPU-hours."]}}